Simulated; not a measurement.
{"formula": "TiRhIn", "space_group": "P4/mmm", "property": "relaxed structure and formation energy", "method": {"name": "r²SCAN", "program": "dft", "known_error": "On alloys and other crystals with few anions or none in our tests, it missed measured formation enthalpies by 0.05 eV per atom and volumes by 1.5% on average. Its competing phases and elements may have used any of our builds. Put on one zero, their energies agreed within 0.13 meV per atom in nine of ten, but about one magnetic run in fifty ended in another state."}, "notes": ["A learned potential took the relaxation's first steps, and DFT finished it. No distortion of lower symmetry was looked for, except any that an order of spins or orbitals brings, so the crystal may be unstable against one.", "The hull is built from a list of measured and predicted phases of these elements, in the same method. Most of those were relaxed by a learned potential and then loosely by DFT, which in a few left the potential's cell as it was.", "In our tests the cohesive energies of 22 transition metals missed by 0.4 eV per atom on average, and a compound carries its elements' errors in proportion.", "The states at the Fermi level are averaged over about 0.1 eV.", "A label such as In1 counts that element's sites, in the structure's order.", "The formation energy is relative to ω-Ti (lower in r²SCAN than its usual form), fcc Rh and tetragonal In.", "Our list of phases has no other structure of this formula, so none was compared."], "caution": "Some of these results are doubtful; see the notes after them.", "structure": {"cell": {"a": 2.997, "c": 11.317}, "sites": [["Ti", "2g", 0, 0, 0.3035], ["Rh", "2h", 0.5, 0.5, 0.1688], ["In", "1a", 0, 0, 0], ["In", "1d", 0.5, 0.5, 0.5]], "relaxed_in": "r²SCAN", "before_relaxation": {"source": "a calculated one from the Alexandria database", "space_group": "P4/mmm", "cell": {"a": 3.015, "c": 11.354}, "sites": [["Ti", "2g", 0, 0, 0.3063], ["Rh", "2h", 0.5, 0.5, 0.1704], ["In", "1a", 0, 0, 0], ["In", "1d", 0.5, 0.5, 0.5]]}}, "values": {"formation_energy_eV_per_atom": -0.56, "energy_above_hull_meV_per_atom": 77, "cohesive_energy_eV_per_atom": 4.73, "band_gap_eV": 0.0, "states_at_fermi_level_per_eV_per_atom": 0.33, "unenhanced_sommerfeld_coefficient_mJ_per_K2_per_mol_of_atoms": 0.77, "density_g_per_cm3": 8.67, "volume_Å3_per_atom": 16.95, "magnetic_order": "antiferromagnetic", "kind_of_order_is_decided_in_this_method": true, "net_moment_μB_per_formula_unit": 0.0, "dimensions_of_bonding": 3, "is_polar": false, "nearest_neighbours_Å": {"Ti–Rh": 2.61, "Rh–In": 2.85, "In–In": 3.0}, "neighbours": {"Ti": "4 Rh at 2.61 Å, 4 Ti at 3.00 Å and 4 In at 3.07 Å", "Rh": "4 Ti at 2.61 Å, 4 In at 2.85 Å and 4 Rh at 3.00 Å [distorted cuboctahedron]", "In1": "8 Rh at 2.85 Å and 4 In at 3.00 Å", "In2": "4 In at 3.00 Å and 8 Ti at 3.07 Å [cuboctahedron]"}, "lowest_mixture_of_other_formulas": [{"formula": "Ti3Rh2In3", "space_group": "P-62m", "share_of_atoms": 0.533, "formation_energy_eV_per_atom": -0.554, "structure_is_from": "the Materials Project"}, {"formula": "Ti2Rh3In2", "space_group": "R-3m", "share_of_atoms": 0.467, "formation_energy_eV_per_atom": -0.731, "structure_is_from": "Alexandria"}], "energy_above_that_mixture_meV_per_atom": 77}, "notes_on_the_results": {"notes": ["Only some starts reach its moments, and DFT often gives such a metal moments that the real one lacks, so this one's may not be real."]}, "run_times": {"relaxation_and_ground_state": ["The learned potential PET-MAD, first guess at the structure, which DFT may not use (6 atoms): 16 s on 4 vCPUs (AMD EPYC).", "r²SCAN single point, 19 runs: from 5 s (6 atoms, 392 k-points, light settings) to 38 s (12 atoms, 200 k-points, spin-polarised, light settings) on 4 vCPUs, summing to 5.6 min.", "r²SCAN single point, 2 runs (12 atoms, 216 k-points, spin-polarised, light settings): 12 to 15 s each on 16 vCPUs.", "r²SCAN relaxation, 3 runs (6 atoms, 392 k-points, spin-polarised): from 9 s (7 steps) to 15 s (5 steps) on 16 vCPUs, summing to 39 s.", "r²SCAN single point with band energies (6 atoms, 864 k-points, bands at 207 k-points, spin-polarised): 11 s on 16 vCPUs (AMD EPYC).", "Together these used 44 vCPU-minutes."]}}